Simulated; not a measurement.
{"formula": "TiGe2O6", "space_group": "C2/c", "property": "infrared spectrum", "method": {"name": "r²SCAN, from the harmonic vibrations at Γ and the Born charges", "program": "dft", "known_error": "In our tests of r²SCAN on 200 measured infrared and Raman lines of 41 crystals, half of the frequencies were within 1.6% and nine in ten within 7%, soft ones worst, but no intensity was compared with a measurement."}, "notes": ["By symmetry, the optical modes are 13Ag + 14Bg, seen in Raman spectra alone; and 12Au + 12Bu, seen in infrared spectra alone.", "Only a few kinds of bond are examined in naming a mode's motion, so it may also stretch others.", "The lines are at their harmonic, transverse frequencies. Stability away from Γ wasn't calculated. Intensities are areas, averaged over directions and for a mole of the formula as it's written. A relative one has the largest as 100, and is null where symmetry forbids the line. Brackets give the direction of the field that is absorbed. Only the main shares of the kinetic energy are given.", "The remaining notes are on the crystal's structure and ground state.", "In a wide-gap oxide of Ti, V, Nb, Ta, Mo or W, the gap in r²SCAN is typically 0 to 15% below the measured edge of absorption, by our tests."], "caution": "Some of these results are doubtful; see the notes after them.", "structure": {"cell": {"a": 9.968, "b": 8.89, "c": 5.554, "beta": 109.84}, "sites": [["Ti", "4e", 0, 0.1019, 0.25], ["Ge", "8f", 0.2049, 0.4139, 0.2571], ["O", "8f", 0.1075, 0.0681, 0.6252], ["O", "8f", 0.1346, 0.4768, 0.9442], ["O", "8f", 0.1418, 0.23, 0.2448]], "relaxed_in": "r²SCAN", "starting_structure": "a calculated one from the Alexandria database"}, "values": {"infrared_active_lines": 24, "strongest_line_cm-1": 672, "its_intensity_km_per_mol": 1770, "total_intensity_km_per_mol": 9156, "highest_polar_longitudinal_frequency_cm-1": 995, "lines": [{"frequency_cm-1": 63, "symmetry": "Bg", "relative_intensity": null, "raman_active": true, "kinetic_energy": "Ge 59%, O 38%"}, {"frequency_cm-1": 75, "symmetry": "Bu (⊥ b)", "relative_intensity": 0, "raman_active": false, "kinetic_energy": "O 86%"}, {"frequency_cm-1": 95, "symmetry": "Ag", "relative_intensity": null, "raman_active": true, "kinetic_energy": "Ge 60%, O 39%"}, {"frequency_cm-1": 133, "symmetry": "Ag", "relative_intensity": null, "raman_active": true, "kinetic_energy": "O 79%, Ge 21%"}, {"frequency_cm-1": 155, "symmetry": "Ag", "relative_intensity": null, "raman_active": true, "kinetic_energy": "Ge 62%, O 37%"}, {"frequency_cm-1": 165, "symmetry": "Bg", "relative_intensity": null, "raman_active": true, "kinetic_energy": "Ti 43%, Ge 29%, O 28%"}, {"frequency_cm-1": 170, "symmetry": "Bu (⊥ b)", "relative_intensity": 11, "raman_active": false, "kinetic_energy": "Ge 41%, O 39%, Ti 21%"}, {"frequency_cm-1": 173, "symmetry": "Au (∥ b)", "relative_intensity": 1, "raman_active": false, "kinetic_energy": "Ge 59%, O 23%, Ti 18%"}, {"frequency_cm-1": 193, "symmetry": "Ag", "relative_intensity": null, "raman_active": true, "kinetic_energy": "Ge 49%, Ti 35%, O 16%"}, {"frequency_cm-1": 193, "symmetry": "Bg", "relative_intensity": null, "raman_active": true, "kinetic_energy": "O 44%, Ge 43%"}, {"frequency_cm-1": 203, "symmetry": "Bu (⊥ b)", "relative_intensity": 11, "raman_active": false, "kinetic_energy": "Ge 41%, O 38%, Ti 21%"}, {"frequency_cm-1": 203, "symmetry": "Au (∥ b)", "relative_intensity": 3, "raman_active": false, "kinetic_energy": "O 90%"}, {"frequency_cm-1": 204, "symmetry": "Bu (⊥ b)", "relative_intensity": 4, "raman_active": false, "kinetic_energy": "O 67%, Ge 17%, Ti 16%"}, {"frequency_cm-1": 216, "symmetry": "Bg", "relative_intensity": null, "raman_active": true, "kinetic_energy": "O 66%, Ge 26%"}, {"frequency_cm-1": 242, "symmetry": "Bg", "relative_intensity": null, "raman_active": true, "kinetic_energy": "O 77%, Ge 19%"}, {"frequency_cm-1": 243, "symmetry": "Au (∥ b)", "relative_intensity": 0, "raman_active": false, "kinetic_energy": "O 94%"}, {"frequency_cm-1": 257, "symmetry": "Bu (⊥ b)", "relative_intensity": 7, "raman_active": false, "kinetic_energy": "O 95%"}, {"frequency_cm-1": 262, "symmetry": "Au (∥ b)", "relative_intensity": 1, "raman_active": false, "kinetic_energy": "Ge 57%, O 42%"}, {"frequency_cm-1": 264, "symmetry": "Bg", "relative_intensity": null, "raman_active": true, "kinetic_energy": "O 76%, Ti 21%"}, {"frequency_cm-1": 294, "symmetry": "Ag", "relative_intensity": null, "raman_active": true, "kinetic_energy": "O 91%"}, {"frequency_cm-1": 312, "symmetry": "Bg", "relative_intensity": null, "raman_active": true, "kinetic_energy": "O 66%, Ti 22%"}, {"frequency_cm-1": 316, "symmetry": "Au (∥ b)", "relative_intensity": 20, "raman_active": false, "kinetic_energy": "O 70%, Ge 28%"}, {"frequency_cm-1": 324, "symmetry": "Ag", "relative_intensity": null, "raman_active": true, "kinetic_energy": "O 85%"}, {"frequency_cm-1": 341, "symmetry": "Ag", "relative_intensity": null, "raman_active": true, "kinetic_energy": "O 79%"}, {"frequency_cm-1": 360, "symmetry": "Bu (⊥ b)", "relative_intensity": 45, "raman_active": false, "kinetic_energy": "O 66%, Ti 31%"}, {"frequency_cm-1": 391, "symmetry": "Au (∥ b)", "relative_intensity": 3, "raman_active": false, "kinetic_energy": "O 90%"}, {"frequency_cm-1": 416, "symmetry": "Bg", "relative_intensity": null, "raman_active": true, "kinetic_energy": "O 46%, Ti 39%, Ge 15%"}, {"frequency_cm-1": 422, "symmetry": "Au (∥ b)", "relative_intensity": 11, "raman_active": false, "kinetic_energy": "Ti 50%, O 33%, Ge 17%"}, {"frequency_cm-1": 428, "symmetry": "Ag", "relative_intensity": null, "raman_active": true, "kinetic_energy": "O 47%, Ti 30%, Ge 23%", "motion": "stretches Ti–O"}, {"frequency_cm-1": 430, "symmetry": "Bu (⊥ b)", "relative_intensity": 41, "raman_active": false, "kinetic_energy": "O 78%, Ti 18%", "motion": "stretches Ti–O"}, {"frequency_cm-1": 440, "symmetry": "Bg", "relative_intensity": null, "raman_active": true, "kinetic_energy": "O 67%, Ti 20%", "motion": "stretches Ti–O"}, {"frequency_cm-1": 490, "symmetry": "Ag", "relative_intensity": null, "raman_active": true, "kinetic_energy": "O 80%", "motion": "stretches Ti–O"}, {"frequency_cm-1": 493, "symmetry": "Bu (⊥ b)", "relative_intensity": 35, "raman_active": false, "kinetic_energy": "O 58%, Ge 34%"}, {"frequency_cm-1": 516, "symmetry": "Au (∥ b)", "relative_intensity": 57, "raman_active": false, "kinetic_energy": "O 91%", "motion": "stretches Ti–O"}, {"frequency_cm-1": 524, "symmetry": "Bg", "relative_intensity": null, "raman_active": true, "kinetic_energy": "O 62%, Ti 22%, Ge 16%"}, {"frequency_cm-1": 536, "symmetry": "Bu (⊥ b)", "relative_intensity": 2, "raman_active": false, "kinetic_energy": "Ti 39%, O 37%, Ge 24%"}, {"frequency_cm-1": 549, "symmetry": "Ag", "relative_intensity": null, "raman_active": true, "kinetic_energy": "O 75%, Ge 25%"}, {"frequency_cm-1": 550, "symmetry": "Bg", "relative_intensity": null, "raman_active": true, "kinetic_energy": "O 53%, Ge 46%"}, {"frequency_cm-1": 555, "symmetry": "Au (∥ b)", "relative_intensity": 1, "raman_active": false, "kinetic_energy": "O 57%, Ge 43%", "motion": "stretches Ge–O"}, {"frequency_cm-1": 672, "symmetry": "Bu (⊥ b)", "relative_intensity": 100, "raman_active": false, "kinetic_energy": "O 88%", "motion": "stretches Ge–O"}, {"frequency_cm-1": 690, "symmetry": "Au (∥ b)", "relative_intensity": 0, "raman_active": false, "kinetic_energy": "O 87%", "motion": "stretches Ge–O"}, {"frequency_cm-1": 744, "symmetry": "Bg", "relative_intensity": null, "raman_active": true, "kinetic_energy": "O 90%", "motion": "stretches Ge–O"}, {"frequency_cm-1": 763, "symmetry": "Ag", "relative_intensity": null, "raman_active": true, "kinetic_energy": "O 91%", "motion": "stretches Ge–O"}, {"frequency_cm-1": 789, "symmetry": "Bg", "relative_intensity": null, "raman_active": true, "kinetic_energy": "O 92%", "motion": "stretches Ge–O and Ti–O"}, {"frequency_cm-1": 839, "symmetry": "Bu (⊥ b)", "relative_intensity": 32, "raman_active": false, "kinetic_energy": "O 93%", "motion": "stretches Ge–O and Ti–O"}, {"frequency_cm-1": 860, "symmetry": "Au (∥ b)", "relative_intensity": 82, "raman_active": false, "kinetic_energy": "O 93%", "motion": "stretches Ge–O and Ti–O"}, {"frequency_cm-1": 883, "symmetry": "Bu (⊥ b)", "relative_intensity": 48, "raman_active": false, "kinetic_energy": "O 89%", "motion": "stretches Ge–O"}, {"frequency_cm-1": 885, "symmetry": "Ag", "relative_intensity": null, "raman_active": true, "kinetic_energy": "O 89%", "motion": "stretches Ge–O"}, {"frequency_cm-1": 921, "symmetry": "Ag", "relative_intensity": null, "raman_active": true, "kinetic_energy": "O 93%", "motion": "stretches Ge–O and Ti–O"}, {"frequency_cm-1": 976, "symmetry": "Au (∥ b)", "relative_intensity": 1, "raman_active": false, "kinetic_energy": "O 96%", "motion": "stretches Ge–O"}, {"frequency_cm-1": 981, "symmetry": "Bg", "relative_intensity": null, "raman_active": true, "kinetic_energy": "O 95%", "motion": "stretches Ge–O"}]}, "ground_state": {"method": "r²SCAN", "program": "dft", "energy_above_hull_meV_per_atom": 51, "magnetic_order": "none"}, "notes_on_the_results": {"notes": ["The second strongest line, at 860 cm⁻¹, is 82% as strong as the strongest, so a small error could make them change places.", "The Born charges, as means over directions and each element's atoms, are 4.98 for Ti, 3.83 for Ge and −2.10 for O. A line's dipole needn't follow from the mean Born charges, since their principal values run from 3.05 to 4.68 for Ge and from −4.56 to −0.99 for O."]}, "run_times": {"this_property": ["r²SCAN DFPT Γ-point phonons, permittivity and Born charges with their ground state (18 atoms, 36 k-points, further k-points of its own for the field's response): 34 s on 16 vCPUs (AMD EPYC)."]}}